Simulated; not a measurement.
{"formula": "CaAgZn11", "space_group": "C2/m", "property": "optical response and colour of a metal", "method": {"name": "r²SCAN", "program": "dft", "known_error": "In our tests on 21 metals, its reflectance near 633 nm missed the measured one by 4 percentage points in the median, but by 19 to 28 in copper, TiN and AuAl₂, and in an earlier test by 38 in VN."}, "notes": ["The spectrum is that of independent particles, without local fields or spin–orbit coupling. The free electrons' damping isn't calculated, but taken as 0.1 eV. The transitions between bands are smeared by 0.1 eV, and their lifetimes, which would smooth peaks and dips, are left out.", "A reflectance is a flat surface's at normal incidence, and the colour is that of its mirror reflection in daylight. They and ε are means over polarisations. The film is free-standing and has that mean ε, and the sunlight is AM1.5G. The sphere is far smaller than the wavelength, and a value for a range is a mean over photon energy.", "The lowest plasmon is taken as the first energy at which ε₁ rises through zero with an ε₂ under 2, or under 5 if that zero is sharp. The strongest peak of energy loss can lie far higher. Over 8 eV ε₁ often grazes zero, so the plasmon can be many eV wide, and another zero could have counted. Its energy hasn't been tested against measurement."], "values": {"unscreened_plasma_energy_of_free_electrons_eV": 6.22, "least_unscreened_plasma_energy_over_polarisations_eV": 5.56, "polarisation_of_plasmon_and_onset": "in the direction in which the crystal conducts best", "lowest_plasmon_eV": 11.53, "interband_onset_eV": null, "reflectance_percent": {"450 nm": 73, "550 nm": 72, "633 nm": 72, "650 nm": 73}, "permittivity_at_633_nm": {"ε1": -17, "ε2": 25}, "interband_ε2": {"0.5 eV": 112, "0.75 eV": 71, "1 eV": 49, "1.25 eV": 34, "1.5 eV": 29, "2 eV": 25, "3 eV": 11, "5 eV": 3.5}, "plasmonic_quality_−ε1/ε2_at_633_nm": 0.67, "colour_CIELAB": {"L*": 88, "a*": 0, "b*": 0, "C*": 0}, "sunlight_absorbed_by_an_opaque_piece_percent": 23, "daylight_through_a_10_nm_film_percent": 16, "width_of_hyperbolic_range_eV": 0.0, "absorption_of_a_small_sphere_in_water_um2_per_um3": {"400 to 700 nm": 10, "700 to 1350 nm": 2.7}, "mean_interband_ε2_from_800_to_2500_nm": 54}, "structure": {"cell": {"a": 5.166, "b": 12.65, "c": 6.761, "beta": 112.12}, "sites": [["Ca", "2a", 0, 0, 0], ["Ag", "2c", 0, 0, 0.5], ["Zn", "2d", 0, 0.5, 0.5], ["Zn", "4e", 0.25, 0.25, 0], ["Zn", "8j", 0.1027, 0.3876, 0.2184], ["Zn", "8j", 0.1836, 0.179, 0.354]], "relaxed_in": "r²SCAN", "starting_structure": "a calculated one from the Alexandria database"}, "ground_state": {"method": "r²SCAN", "program": "dft", "energy_above_hull_meV_per_atom": 57, "magnetic_order": "none"}, "notes_on_the_results": {"notes": ["The free electrons' plasma energy is 6.22 eV (7.1 at 3° from a, 5.9 nearly perpendicular to the ab plane and 5.6 along b). The plasmon is given for light polarised in the direction in which the crystal conducts best. With the transitions between bands, the lowest plasmon lies at 11.53 eV, where that polarisation's ε₁ rises through zero and ε₂, with the free electrons' part, is 0.85.", "For light polarised in the direction in which the crystal conducts best, the ε₂ of the transitions between bands is already over 1 at 0.3 eV, the lowest energy that is looked at, so no onset is given. A clear window, in which it stays under 1 just above the plasmon, is looked for only where the plasmon lies under 5 eV.", "At 633 nm, depending on the polarisation, the reflectance runs from 71 to 73%, a contrast of 2 points.", "The absorption of a small sphere of it in water has no strong, clear peak between 0.5 and 5 eV, but rises to 113 μm² per μm³ by 5 eV. The sphere's plasmon needs ε₁ near −3.5 and a small ε₂."]}, "run_times": {"this_property": ["r²SCAN single point with independent-particle optics (13 atoms, 375 k-points, 151 bands, k·p interpolation between the k-points): 84 s on 16 vCPUs (AMD EPYC)."]}}